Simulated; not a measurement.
{"formula": "GaTe", "space_group": "C2/m", "property": "relaxed structure and ground state", "method": {"name": "RPBE", "program": "dft", "in_general": "The crystal is relaxed with density functional theory in a plane-wave PAW code, using RPBE, a GGA functional, with spin. DFT starts from a learned potential's guess (PET-MAD or PET-OMat) where that lies near the starting structure, and from the starting structure too where the guess goes far. A few collinear magnetic orders are tried wherever a moment survives, and the relaxation keeps the starting symmetry unless such an order lowers it. All this is at 0 K, for perfectly ordered crystals, without zero-point energy, spin–orbit coupling, a Hubbard U or long-range dispersion forces.", "caveats": ["Spin–orbit coupling, which is left out, may narrow this gap. In our tests on 257 tellurides, pooled over methods from PBE and r²SCAN to hybrids and G₀W₀, it took 0.2 eV off the gap in the median, and up to 0.6."]}, "caution": "Some of these results are doubtful; see the notes after them.", "structure": {"cell": {"a": 21.957, "b": 4.193, "c": 12.387, "beta": 117.62}, "sites": [["Ga", "4i", 0.06, 0, 0.0868], ["Ga", "4i", 0.2738, 0, 0.6862], ["Ga", "4i", 0.3534, 0, 0.5948], ["Te", "4i", 0.0579, 0, 0.3075], ["Te", "4i", 0.3137, 0, 0.3521], ["Te", "4i", 0.3634, 0, 0.9277]], "relaxed_in": "RPBE", "starting_structure": "a measured one from the Crystallography Open Database", "before_relaxation": {"space_group": "C2/m", "cell": {"a": 17.404, "b": 4.077, "c": 10.458, "beta": 104.44}, "sites": [["Ga", "4i", 0.0632, 0, 0.0827], ["Ga", "4i", 0.2589, 0, 0.6994], ["Ga", "4i", 0.3626, 0, 0.5809], ["Te", "4i", 0.0403, 0, 0.3274], ["Te", "4i", 0.3417, 0, 0.3223], ["Te", "4i", 0.3434, 0, 0.9487]]}}, "values": {"volume_Å3_per_atom": 42.1, "density_g_per_cm3": 3.89, "formation_energy_eV_per_atom": -0.418, "band_gap_eV": 1.45, "least_direct_gap_eV": 1.45, "magnetic_order": "none"}, "measured": ["The calculation began from the structure of COD 2107252 (Julien-Pouzol et al., Acta Crystallographica B 35, 2848, 1979)."], "notes_on_the_results": {"notes": ["Relaxed GaTe: space group C2/m, 12 atoms in the primitive cell, 42.10 Å³ per atom, 3.89 g/cm³", "Neighbours: Ga1 has 1 Ga at 2.51 Å and 3 Te at 2.75 Å [GaTe₃, with angles of 100 and 111°]. Ga2 has 1 Ga at 2.48 Å and 3 Te (1 at 2.71 and 2 at 2.73 Å) [GaTe₃, with angles of 100 and 106°]. Ga3 has 1 Ga at 2.48 Å and 3 Te (1 at 2.71 and 2 at 2.73 Å) [GaTe₃, with angles of 100 and 107°]. Te1 has 3 Ga (2 at 2.73 and 1 at 2.75 Å). Te2 has 3 Ga (1 at 2.71 and 2 at 2.73 Å). Te3 has 3 Ga (1 at 2.71 and 2 at 2.75 Å).", "The strongest bonds, judged by their lengths, form layers, and the shortest contact between those is Te–Te at 5.84 Å.", "DFT ends in this structure both from the starting structure and from a learned potential's guess.", "Formation energy: −0.418 eV per atom, from α-Ga (space group Cmce) and trigonal Te (space group P3_121).", "Magnetism: no moments survive from a start with parallel spins.", "Band gap (RPBE): 1.45 eV, direct, at the zone-boundary point k = (1, 0, 0). The conduction bands are as low at the zone-boundary point k = (1, 0, −0.5), to within 0.01 eV. Spin–orbit coupling, which is left out, may narrow this gap. In our tests on 257 tellurides, pooled over methods from PBE and r²SCAN to hybrids and G₀W₀, it took 0.2 eV off the gap in the median, and up to 0.6. Here k is in the reciprocal axes of the conventional cell."], "on_the_method": {"caveats": ["Its layers, chains or molecules are all but unbound in this functional, so its volume probably depends on where the relaxation stopped."]}}, "run_times": {"this_calculation": ["RPBE single point, 2 runs (12 atoms, 36 k-points, spin-polarised): 55 to 60 s each on 4 vCPUs (Intel Xeon).", "RPBE relaxation, 5 runs (12 atoms): from 14 s (15 k-points, 2 steps) to 5.0 min (36 k-points, 27 steps) on 4 vCPUs (Intel Xeon), summing to 9.3 min.", "RPBE relaxation (12 atoms, 81 k-points, 3 steps): 27 s on 16 vCPUs (Intel Xeon).", "RPBE single point with band energies (12 atoms, 24 k-points, bands at 65 k-points): 13 s on 16 vCPUs (Intel Xeon).", "RPBE single point with band energies (12 atoms, 24 k-points, bands at 16 k-points): 33 s on 4 vCPUs (Intel Xeon).", "Together these used 58 vCPU-minutes."]}}